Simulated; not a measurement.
{"series": "H between two crystals of Cu(111)", "what_changes": "its amount", "about": "These values are gathered from the members' own records, and the series may have further members that aren't given here. A pair of members is compared in the methods that have both. The methods disagree on it if two put it in opposite orders, each by more than any stated margin, and it's otherwise too close to tell if one is within that margin. Signs are counted likewise. A percentage is null where the mean size is within the margin. Agreement between methods doesn't show that they're right.", "quantities": [{"quantity": "the specific resistance at 300 K, in fΩ m²", "methods_and_checks": ["Landauer transmission at zero bias between perfect leads, by plane-wave DFT, with every method on one structure. The value is 1/G − (1/G₁ + 1/G₂)/2, where G₁ and G₂ are the ballistic conductances of the two leads alone. A join with foreign atoms is in the lowest form that was found with the conductors' faces free to rearrange, and not as a process would leave it. Leads of one conductor are aligned or twinned, so their clean join has no ordinary grain boundary and little or no resistance, whereas two conductors' has its own. Its values can differ twofold between nearly tied forms, or between repeats. This method missed its lab check. On sharp joins of 27 pairs of elemental metals, the main method differed from the resistances measured in cold, mostly sputtered multilayers by a factor of 1.8 on average, with 16 too high, and several off by over threefold. A magnet counted by a quarter of the sum of its two spins' resistances. Without the 4 pairs that mix most in those samples the mean factor was 1.6. Where two pairs' measurements differ by over 75%, it ordered them rightly 83% of the time. Through a layer of h-BN it was many orders of magnitude under the one measurement, whose transferred sheet may not have been in clean contact. We found no usable measurement for a conducting liner, a residue or a compound's join."], "members": [{"member": "about 3 H atoms per nm²", "note": "It has 3.0 per nm². From the bottom up, the repeat's layers of atoms around the H are 12 Cu / 12 Cu / 2 H / 12 Cu / 12 Cu, with 2.1, 1.1, 1.1 and 2.1 Å between their mean heights. The plane there that the fewest bonds between the leads' atoms cross has 100% as many as in the lower crystal, counting a bond as fading from 2.6 to 2.91 Å. Other forms, in r²SCAN: 0.0773 (0.00 J/m² higher) and 0.0855 (0.01 J/m² higher).", "r²SCAN": 0.0769, "PBEsol": 0.0709, "LAK": 0.0808}, {"member": "about 7.5 H atoms per nm²", "note": "It has 7.5 per nm². From the bottom up, the repeat's layers of atoms around the H are 12 Cu / 12 Cu / 5 H / 12 Cu / 12 Cu, with 2.1, 1.1, 1.1 and 2.1 Å between their mean heights. The plane there that the fewest bonds between the leads' atoms cross has 93% as many as in the lower crystal, counting a bond as fading from 2.6 to 2.91 Å. Other forms, in r²SCAN: 0.165 (0.00 J/m² higher) and 0.17 (0.00 J/m² higher).", "r²SCAN": 0.146, "PBEsol": 0.135, "LAK": 0.157}, {"member": "about 12 H atoms per nm²", "note": "It has 12.0 per nm². From the bottom up, the repeat's layers of atoms around the H are 12 Cu / 12 Cu / 1 H / 12 Cu / 5 H / 11 Cu / 2 H / 12 Cu / 12 Cu, with 2.1, 1.1, 1.0, 1.1, 1.1, 1.1, 1.0 and 2.1 Å between their mean heights. The plane there that the fewest bonds between the leads' atoms cross has 88% as many as in the lower crystal, counting a bond as fading from 2.6 to 2.91 Å. Other forms, in r²SCAN: 0.201 (0.04 J/m² higher) and 0.226 (0.05 J/m² higher).", "r²SCAN": 0.268, "PBEsol": 0.244, "LAK": 0.289}], "agreement": {"margin": 0.02, "all methods": {"on_each_member's_sign": {"agree": 3, "disagree": 0}, "on_each_pair's_order": {"agree": 3, "disagree": 0}}, "PBEsol against r²SCAN": {"on_each_member's_sign": {"agree": 3, "disagree": 0}, "on_each_pair's_order": {"agree": 3, "disagree": 0}, "mean_difference": -0.0137, "mean_absolute_difference_as_percent_of_the_mean_size": 8.4, "mean_absolute_difference_in_changes_between_members_as_percent_of_their_mean_size": 9.4}, "LAK against r²SCAN": {"on_each_member's_sign": {"agree": 3, "disagree": 0}, "on_each_pair's_order": {"agree": 3, "disagree": 0}, "mean_difference": 0.012, "mean_absolute_difference_as_percent_of_the_mean_size": 7.3, "mean_absolute_difference_in_changes_between_members_as_percent_of_their_mean_size": 8.9}}}, {"quantity": "the least work of separation that was found, with the foreign atoms free to take either face, in J/m²", "methods_and_checks": ["Plane-wave DFT, at 0 K, with the other methods as single points. A join with foreign atoms is in the lowest form that was found with the conductors' faces free to rearrange, and not as a process would leave it. Leads of one conductor are aligned or twinned, so their clean join has no ordinary grain boundary and little or no resistance, whereas two conductors' has its own. Its values can differ twofold between nearly tied forms, or between repeats. The work of separation is the least that was found for a cut at the join, with the foreign atoms free to take any place on either face, so a fast crack may need more. The leads' atoms only relax after each such move, though that can rebuild a face. None comes from or goes to the bulk on parting, so the faces keep any vacancies of the join. Works of adhesion missed our lab check, on 12 similar pairs, nearly all with Cu. Clean cells at 0 K differed from the measurements, most of which were made hot, by 99% of their size on average (10 too high)."], "members": [{"member": "about 3 H atoms per nm²", "note": "It has 3.0 per nm². From the bottom up, the repeat's layers of atoms around the H are 12 Cu / 12 Cu / 2 H / 12 Cu / 12 Cu, with 2.1, 1.1, 1.1 and 2.1 Å between their mean heights. The plane there that the fewest bonds between the leads' atoms cross has 100% as many as in the lower crystal, counting a bond as fading from 2.6 to 2.91 Å.", "r²SCAN": 2.77, "PBEsol": 2.96, "RPBE": 1.95}, {"member": "about 7.5 H atoms per nm²", "note": "It has 7.5 per nm². From the bottom up, the repeat's layers of atoms around the H are 12 Cu / 12 Cu / 5 H / 12 Cu / 12 Cu, with 2.1, 1.1, 1.1 and 2.1 Å between their mean heights. The plane there that the fewest bonds between the leads' atoms cross has 93% as many as in the lower crystal, counting a bond as fading from 2.6 to 2.91 Å.", "r²SCAN": 2.2, "PBEsol": 2.46, "RPBE": 1.49}, {"member": "about 12 H atoms per nm²", "note": "It has 12.0 per nm². From the bottom up, the repeat's layers of atoms around the H are 12 Cu / 12 Cu / 1 H / 12 Cu / 5 H / 11 Cu / 2 H / 12 Cu / 12 Cu, with 2.1, 1.1, 1.0, 1.1, 1.1, 1.1, 1.0 and 2.1 Å between their mean heights. The plane there that the fewest bonds between the leads' atoms cross has 88% as many as in the lower crystal, counting a bond as fading from 2.6 to 2.91 Å.", "r²SCAN": 1.81, "PBEsol": 2.08, "RPBE": 1.16}], "agreement": {"margin": 0.05, "all methods": {"on_each_member's_sign": {"agree": 3, "disagree": 0}, "on_each_pair's_order": {"agree": 3, "disagree": 0}}, "PBEsol against r²SCAN": {"on_each_member's_sign": {"agree": 3, "disagree": 0}, "on_each_pair's_order": {"agree": 3, "disagree": 0}, "mean_difference": 0.24, "mean_absolute_difference_as_percent_of_the_mean_size": 10.6, "mean_absolute_difference_in_changes_between_members_as_percent_of_their_mean_size": 8.3}, "RPBE against r²SCAN": {"on_each_member's_sign": {"agree": 3, "disagree": 0}, "on_each_pair's_order": {"agree": 3, "disagree": 0}, "mean_difference": -0.727, "mean_absolute_difference_as_percent_of_the_mean_size": 32.2, "mean_absolute_difference_in_changes_between_members_as_percent_of_their_mean_size": 17.7}}}]}